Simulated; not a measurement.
{"formula": "BiTaO4", "space_group": "Pnc2", "property": "surface energy and band edges", "of": {"face": "(0 1 0)", "termination": "O, with O at 0.41 Å and BiTa at 1.28 Å beneath it as cut"}, "method": {"name": "r²SCAN on a slab, with HSE06 for the band edges that are marked so", "program": "dft", "known_error": "In our tests on ten faces, ionisation energies were on average 0.4 eV off in HSE06 and 0.8 in r²SCAN, and up to 1.1 and 1.7 too low (MgO), and seven faces' affinities 0.3 and 0.4 eV off on average, and up to 0.9 and 1.2; the surface energy is untested."}, "notes": ["The cut parts a slightly buckled plane of atoms, and a face that ends in the whole plane can have very different values.", "The cut breaks 12.9 Bi–O (2.37 to 2.45 Å) and 6.4 Ta–O (2.30 Å) bonds per nm², for the two new faces together.", "The slab is bare and stoichiometric. A learned potential (PET-OMat) chose its cut and starting positions, from which r²SCAN relaxed it, with its middle held. A reconstruction may have been missed.", "The remaining notes are on the crystal's structure and ground state.", "With spin–orbit coupling a gap in r²SCAN is usually too narrow, so it needn't be nearer the real one than the gap without."], "caution": "Some of these results are doubtful; see the notes after them.", "structure": {"cell": {"a": 5.431, "b": 5.301, "c": 5.718}, "sites": [["Bi", "2a", 0, 0, 0], ["Ta", "2b", 0.5, 0, 0.3983], ["O", "4c", 0.2023, 0.1644, 0.3031], ["O", "4c", 0.3573, 0.742, 0.1037]], "relaxed_in": "r²SCAN", "starting_structure": "a calculated one from the Alexandria database", "slab": {"atoms": 36, "thickness_A": 15.9, "surface_cell": {"a": 5.43, "b": 5.72, "gamma": 90.0}}}, "values": {"surface_energy_J_per_m2": 0.59, "ionisation_energy_eV": 6.88, "electron_affinity_eV": 3.17, "ionisation_energy_hse06_eV": 7.41, "electron_affinity_hse06_eV": 2.92, "gap_at_face_eV": 3.71, "tensile_surface_stress_averaged_over_directions_N_per_m": 1.9, "outer_atoms_move_out_from_slab_middle_A": {"O": -0.25}}, "ground_state": {"method": "r²SCAN", "program": "dft", "energy_above_hull_meV_per_atom": 61, "magnetic_order": "none"}, "notes_on_the_results": {"notes": ["Relaxing moves O atoms by up to 1.2 Å, so the values are of a face that has rearranged, and may no longer end as it was cut.", "The values leave out spin–orbit coupling, which takes the crystal's gap from 3.71 to 3.19 eV, and can move both band edges.", "The remaining notes are on the crystal's structure and ground state.", "The crystal lies 61 meV per atom above another structure of this formula, a measured one (COD 1532721) in space group Pnna.", "Without spin–orbit coupling, a wide gap in r²SCAN of an oxide of Bi is typically within about 10% of the measured edge of absorption."]}, "run_times": {"this_property": ["The learned potential PET-OMat, first guess at the structure, which DFT may not use (12 atoms): 8 s on 4 vCPUs (AMD EPYC).", "The learned potential PET-OMat, screening and relaxations of candidate slabs, 4 runs (at most 128 atoms): from 53 s (1 face) to 10 min (13 faces) on 16 vCPUs, summing to 15 min.", "r²SCAN single point, 7 runs: from 15 s (36 atoms, 16 k-points, cell with vacuum) to 2.7 min (60 atoms, 77 k-points, cell with vacuum) on 16 vCPUs (AMD EPYC), summing to 5.3 min.", "r²SCAN single point, 8 runs: from 9 s (12 atoms, 80 k-points) to 26 s (24 atoms, 16 k-points, cell with vacuum) on 4 vCPUs (AMD EPYC), summing to 1.9 min.", "r²SCAN relaxation in a fixed cell, 4 runs (cell with vacuum): from 15 s (24 atoms, 9 k-points, 8 steps) to 28 s (36 atoms, 12 k-points, 9 steps) on 16 vCPUs (AMD EPYC), summing to 88 s.", "r²SCAN single point with band energies, 2 runs (36 atoms, 16 k-points, bands at 38 k-points, cell with vacuum): 44 to 46 s each on 16 vCPUs (AMD EPYC).", "r²SCAN single point with band energies, 2 runs (12 atoms, bands at 1 k-point): 8 s (36 k-points) and 8 s (54 k-points) on 4 vCPUs (AMD EPYC).", "HSE06 single point with band energies (12 atoms, 36 k-points, bands at 6 k-points): 19 s on 16 vCPUs (AMD EPYC).", "HSE06 single point, 2 runs (24 atoms, 9 k-points, cell with vacuum): 24 to 25 s each on 16 vCPUs (AMD EPYC).", "Together these used 6.6 vCPU-hours.", "These runs were for 5 cuts of its faces together."]}}